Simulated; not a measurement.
{"title": "On HfF₄(100), one Hf atom takes 1 HCOO in exchange for the surface's halide", "sort": "ligand exchange", "process": "A model of a step in thermal atomic layer etching. Materials and reagents are varied systematically, so this pair needn't be a known or workable etch.", "surface": "HfF₄(100). The reacting atom is one of the top Hf atoms, chosen for its low coordination. It starts with 6 F as neighbours, of which 1 F is terminal.", "notation": "Each energy is that of its equation's right side less the left, so it's negative where energy is released. What isn't in square brackets is a gas.", "series": [{"series": "On fluorides and fluorinated surfaces, a metal atom takes 1 HCOO in exchange for the surface's halide", "what_changes": "the surface", "here": "HfF₄(100)"}, {"series": "On surfaces of HfF₄, a metal atom takes 1 HCOO in exchange for the surface's halide", "what_changes": "the face or the site", "here": "HfF₄(100)"}, {"series": "On HfF₄(100), one Hf atom takes 1 of an anionic ligand in exchange for the surface's halide", "what_changes": "the ligand", "here": "HCOO"}, {"series": "On HfF₄(100), one Hf atom takes one HCOO after another", "what_changes": "their number", "here": 1}], "method": {"slab": "The slab was cut from the crystal, at r²SCAN+rVV10's lattice, as a stoichiometric and nonpolar one whose ending the learned potential PET-MAD chose. Both its sides were relaxed in r²SCAN+rVV10 before its lowest atoms were held. For this record DFT relaxed all but the 54 held atoms of the slab's 160 (Hf₃₂F₁₂₈), in a periodic cell of 12.51 by 12.51 Å at 104° (1.52 nm²) that is 32.5 Å high.", "dft": "Plane-wave PAW DFT in our DFT code, with a cutoff of 570 eV (around which the plane waves fade out), the Γ point alone, Gaussian smearing of 0.02 eV and a dipole correction. Each gas is one molecule in a box, at the same cutoff. Structures were converged on r²SCAN+rVV10's own forces, to 0.03 eV/Å unless a doubt says otherwise, by our optimiser, in which a learned potential only chooses the next point. Each energy is then a single point with a search for lower electronic states, magnetic ones included. The values in HSE06-D3(BJ), rev-vdW-DF2, RPBE and ωB97M-V are such single points on r²SCAN+rVV10's structures, and not those methods' own minima or saddles. RPBE has no dispersion term, so can put a state that dispersion binds, as it does a large adsorbed molecule, far too high.", "search": "Each changed surface was searched with the potential PET-MAD-S 1.6, learned from r²SCAN without spin, with D3(BJ) added, in 144 to 480 relaxations from random starts, short hot dynamics, ligands placed anew and hops of anions. Only forms in which every ligand is whole and bonded to the reacting atom, and no other metal atom has moved by over 1.6 Å, were counted. Those counts include a deeper search, from new starts and with more moves of anions, for the surface without its Hf atom and 4 F. For the surface with 1 HCOO on its Hf atom and 1 F fewer, DFT also relaxed a form that was found from another start, or on the matching slab of Zr. The vacancy was also searched without the limit on moves, which gained 0.1 eV at most. Molecules' shapes and spins were searched with the learned potential OrbMol-v2. DFT relaxed the lowest one or few of each, and its own lowest is given. A lower form may exist.", "crystal": "The bulk crystal is HfF₄ in the space group C2/c, relaxed in r²SCAN+rVV10, with a 3×3×4 mesh of k-points."}, "known_errors": ["This sort missed our check against the temperatures at which chlorosilanes and TiCl₄ begin to etch fluoride powders, which tests only an order. Over 17 cases, the energy of an atom's whole removal from one flat face in r²SCAN+rVV10 put 28 of 38 like pairs (74%) in the measured order, where the mark was 75% and chance gives 50%. Those cases rest on seven slabs, and no other ligand or sort of surface was tested.", "A search with twice the effort and another seed led DFT to a form of one of the changed surfaces over 0.1 eV lower in 11 of 46 repeated cases (by up to 1.33 eV). Those repeats were made without any deeper search. On halides, slabs with 1.5 to 2.1 times the atoms changed 12 cases' energies by 0.076 eV on average (2.1% of their mean size), and by at most 0.22. VASP, on the same structures and where it found the same total moments, changed 26 cases' energies by 0.035 eV on average (1.3% of their mean size), and by at most 0.18. A finer k-mesh changed 24 cases' energies by 0.007 eV on average (0.2% of their mean size), and by at most 0.08.", "With two or more ligands on the atom, one search alone can miss a far lower form. ", "Molecules and crystals passed our check of the changes between like cases, against measured or tabulated enthalpies, which include the vibrations that these energies lack. r²SCAN+rVV10's mean errors, with their shares of the enthalpies' mean size, were 0.17 eV (5%) for 19 sublimations of halides, 0.10 eV (9%) for 13 gaseous dimers and adducts, 0.31 eV (33%) for 9 gas reactions that each exchange two to four F for Cl (half of it from InF₃ alone) and 0.33 eV (35%) for 4 reactions that form gaseous acetylacetonates. In the first two groups its values mostly lie above the enthalpies. On r²SCAN+rVV10's structures the four shares were 4, 8, 50 and 52% in HSE06-D3(BJ); 11, 10, 39 and 46% in rev-vdW-DF2; 43, 42, 41 and 53% in RPBE; 4, 5, 35 and 24% in ωB97M-V.", "Energies are electronic ones, extrapolated to no smearing, with no zero-point, thermal or entropy terms and no spin–orbit coupling. They hold for this slab and coverage, and the slab's size wasn't varied for this case.", "These are differences between minima. No barrier was calculated, nor any decomposition of the ligands, and each gas is the one written molecule, though some would condense or form larger ones."], "values": [{"quantity": "energy to take up the last ligand from its acid", "definition": "[the starting surface] + HCOOH → [the surface with 1 HCOO on its Hf atom and 1 F fewer] + HF", "eV": {"r²SCAN+rVV10": -0.61, "HSE06-D3(BJ)": -0.55, "rev-vdW-DF2": -0.41, "RPBE": 0.22, "ωB97M-V": -0.64}, "agreement": "The 4 methods with dispersion agree on the sign, and span 0.23 eV, or 38% of r²SCAN+rVV10's value. RPBE, without dispersion, has the opposite sign to r²SCAN+rVV10."}, {"quantity": "energy for the atom to leave with its ligands", "definition": "[the surface with 1 HCOO on its Hf atom and 1 F fewer] → [the surface without its Hf atom and 4 F] + HfF₃(HCOO)", "eV": {"r²SCAN+rVV10": 4.43, "HSE06-D3(BJ)": 3.98, "rev-vdW-DF2": 3.36, "RPBE": 0.99, "ωB97M-V": 4.49}, "agreement": "The 4 methods with dispersion agree on the sign, and span 1.13 eV, or 26% of r²SCAN+rVV10's value. RPBE, without dispersion, has the same sign as r²SCAN+rVV10."}, {"quantity": "energy for the atom to leave as its plain halide", "definition": "[the starting surface] → [the surface without its Hf atom and 4 F] + HfF₄", "eV": {"r²SCAN+rVV10": 3.65, "HSE06-D3(BJ)": 3.23, "rev-vdW-DF2": 2.69, "RPBE": 0.81, "ωB97M-V": 3.69}, "agreement": "The 4 methods with dispersion agree on the sign, and span 1.00 eV, or 27% of r²SCAN+rVV10's value. RPBE, without dispersion, has the same sign as r²SCAN+rVV10."}, {"quantity": "energy of the whole removal from this site", "definition": "[the starting surface] + HCOOH → [the surface without its Hf atom and 4 F] + HfF₃(HCOO) + HF", "eV": {"r²SCAN+rVV10": 3.83, "HSE06-D3(BJ)": 3.43, "rev-vdW-DF2": 2.95, "RPBE": 1.21, "ωB97M-V": 3.84}, "agreement": "The 4 methods with dispersion agree on the sign, and span 0.89 eV, or 23% of r²SCAN+rVV10's value. RPBE, without dispersion, has the same sign as r²SCAN+rVV10."}, {"quantity": "energy of the whole removal from the bulk crystal", "definition": "[one Hf atom's share of the bulk crystal] + HCOOH → HfF₃(HCOO) + HF", "eV": {"r²SCAN+rVV10": 2.91, "HSE06-D3(BJ)": 2.58, "rev-vdW-DF2": 2.23, "RPBE": 0.89, "ωB97M-V": 2.93}, "agreement": "The 4 methods with dispersion agree on the sign, and span 0.70 eV, or 24% of r²SCAN+rVV10's value. RPBE, without dispersion, has the same sign as r²SCAN+rVV10."}], "states": {"about": "All of these are r²SCAN+rVV10's, unless a key names another method. An atom's number is its place in the cell, and a bonded neighbour is any atom within about 1.3 times the sum of the covalent radii. A slab's gap and edges are those of the whole thin slab at its k-points, surface states and underside included, so they aren't the material's own. Where a molecule has no bound empty level, its LUMO is a state of its box. The dipole is the whole cell's, and is positive where its positive end is on top. Numbers differ from state to state. Positions are those of the reacting atom, its ligands and their bonded neighbours, or of the atoms around a vacancy, with the vacuum along +z.", "each": [{"state": "the starting surface", "formula": "Hf₃₂F₁₂₈", "bonded_neighbours_Å": {"Hf30": "F148 1.87, F128 2.01, F134 2.02, F117 2.02, F139 2.04, F109 2.11"}, "bonds_that_tie_it_to_the_surface_Å": {"Hf30": [2.01, 2.02, 2.02, 2.04, 2.11]}, "bader_charges_e": {"Hf30": 2.91}, "gap_eV": {"r²SCAN+rVV10": 6.05, "HSE06-D3(BJ)": 7.61}, "band_edges_from_the_vacuum_eV": {"r²SCAN+rVV10": {"highest_filled": -10.83, "lowest_empty": -4.78}, "HSE06-D3(BJ)": {"highest_filled": -11.99, "lowest_empty": -4.38}}, "dipole_e_Å": 0.0, "positions_Å": "Hf30 4.20 6.51 17.83; F109 5.38 6.00 16.17; F117 4.10 4.52 18.15; F128 5.95 7.34 18.35; F134 3.69 8.34 17.14; F139 2.76 6.08 16.46; F148 3.32 6.80 19.46"}, {"state": "the surface with 1 HCOO on its Hf atom and 1 F fewer", "formula": "Hf₃₂CHO₂F₁₂₇", "other_starts_relaxed_by_dft_lie_higher_by_eV": [0.08, 0.35, 0.4, 0.55], "bonded_neighbours_Å": {"Hf30": "F147 1.87, F117 2.08, F134 2.09, F128 2.10, F109 2.11, F139 2.11, O160 2.14"}, "bonds_that_tie_it_to_the_surface_Å": {"Hf30": [2.08, 2.09, 2.1, 2.11, 2.11]}, "ligands'_bonds_to_metal_atoms_Å": ["HCOO: O160–Hf30 2.14, O162–Hf21 2.10"], "rise_from_its_starting_place_Å": 0.01, "bader_charges_e": {"Hf30": 2.92, "O160": -1.27, "O162": -1.26, "sum over the ligands": -0.66}, "gap_eV": {"r²SCAN+rVV10": 5.19, "HSE06-D3(BJ)": 6.6}, "band_edges_from_the_vacuum_eV": {"r²SCAN+rVV10": {"highest_filled": -9.72, "lowest_empty": -4.52}, "HSE06-D3(BJ)": {"highest_filled": -10.71, "lowest_empty": -4.11}}, "dipole_e_Å": 0.22, "positions_Å": "Hf21 7.67 8.70 17.88; Hf30 4.32 6.52 17.85; F109 5.41 6.04 16.11; F117 3.83 4.52 18.15; F128 5.71 8.09 17.92; F134 3.44 8.26 17.12; F139 2.83 6.01 16.44; F147 3.49 6.90 19.49; O160 6.05 5.67 18.78; C161 7.23 5.87 19.15; O162 7.94 6.87 18.86; H163 7.69 5.09 19.78"}, {"state": "HCOOH", "formula": "CH₂O₂", "bonded_neighbours_Å": {"H1": "O2 0.97"}, "bader_charges_e": {"H1": 0.59, "O4": -1.21}}, {"state": "HF", "formula": "HF", "bonded_neighbours_Å": {"H1": "F2 0.92"}, "bader_charges_e": {"H1": 0.72, "F2": -0.72}}, {"state": "the surface without its Hf atom and 4 F", "formula": "Hf₃₁F₁₂₄", "other_starts_relaxed_by_dft_lie_higher_by_eV": [0.05, 0.13, 0.31], "bonded_neighbours_Å": {"F136": "Hf30 1.91", "F115": "Hf24 1.88", "Hf21": "F126 1.88, F138 1.89, F108 2.01, F109 2.11, F125 2.13, F112 2.14", "Hf24": "F115 1.88, F140 1.89, F141 2.03, F116 2.07, F121 2.11, F130 2.13", "Hf29": "F143 1.86, F129 2.03, F123 2.05, F128 2.06, F127 2.06, F137 2.08", "Hf22": "F52 2.02, F50 2.03, F112 2.04, F53 2.04, F45 2.08, F118 2.08, F111 2.09", "F126": "Hf21 1.88", "Hf25": "F139 1.88, F131 1.91, F122 2.13, F141 2.14, F117 2.15, F114 2.16, F108 2.20"}, "gap_eV": {"r²SCAN+rVV10": 5.8, "HSE06-D3(BJ)": 7.39}, "dipole_e_Å": -0.1, "positions_Å": "Hf21 -1.84 -3.47 17.81; Hf22 -2.16 -6.42 15.01; Hf24 2.93 2.53 17.92; Hf25 -0.41 0.39 17.89; Hf29 2.57 10.26 16.90; F115 2.97 4.06 19.01; F126 -1.27 -4.56 19.22; F136 2.88 6.15 16.21"}, {"state": "HfF₃(HCOO)", "formula": "HfCHO₂F₃", "bonded_neighbours_Å": {"Hf1": "F4 1.88, F3 1.88, F2 1.89, O7 2.16, O5 2.23, C6 2.55"}, "bader_charges_e": {"Hf1": 2.77, "F2": -0.7, "F3": -0.69, "F4": -0.69, "O5": -1.24, "O7": -1.24}, "homo_lumo_gap_eV": {"r²SCAN+rVV10": 6.25, "HSE06-D3(BJ)": 7.67}, "positions_Å": "Hf1 8.18 7.81 8.89; F2 9.12 6.20 8.58; F3 6.64 7.23 9.80; F4 9.35 8.78 10.00; O5 7.20 9.62 8.04; C6 7.53 9.23 6.88; O7 8.17 8.14 6.75; H8 7.26 9.82 6.00"}, {"state": "HfF₄", "formula": "HfF₄", "bonded_neighbours_Å": {"Hf1": "F5 1.89, F2 1.89, F4 1.89, F3 1.89"}, "bader_charges_e": {"Hf1": 2.78, "F5": -0.69}}]}, "run_times": ["r²SCAN+rVV10 relaxation in our DFT code, with the learned potential PET-MAD choosing the steps, 14 runs (155 to 163 atoms): 59 to 136 s each on 16 vCPUs (AMD EPYC).", "r²SCAN+rVV10 single point in our DFT code, with a search for lower electronic states, 14 runs (155 to 163 atoms): 144 to 294 s each on 16 vCPUs (AMD EPYC, Intel Xeon).", "search for low forms with the learned potential PET-MAD and D3(BJ), 3 runs (155 to 163 atoms): 1,721 to 5,680 s each on 16 vCPUs (AMD EPYC, Intel Xeon).", "search for low forms with the learned potential PET-MAD and D3(BJ), 3 runs (155 to 160 atoms): 2,916 to 3,122 s each on 32 vCPUs (AMD EPYC).", "rev-vdW-DF2 single point in our DFT code, with a search for lower electronic states, 4 runs (155 to 163 atoms): 68 to 254 s each on 16 vCPUs (AMD EPYC, Intel Xeon).", "RPBE single point in our DFT code, with a search for lower electronic states, 4 runs (155 to 163 atoms): 55 to 211 s each on 16 vCPUs (AMD EPYC, Intel Xeon).", "HSE06-D3(BJ) single point in our DFT code, with a search for lower electronic states, 2 runs (155 to 160 atoms): 26 to 29 s each on one H200.", "ωB97M-V single point in our DFT code, with a search for lower electronic states, 2 runs (155 to 160 atoms): 72 to 75 s each on one H200.", "HSE06-D3(BJ) single point in our DFT code, with a search for lower electronic states, 2 runs (155 to 163 atoms): 26 to 30 s each on one H100.", "ωB97M-V single point in our DFT code, with a search for lower electronic states, 2 runs (155 to 163 atoms): 77 to 91 s each on one H100.", "search for a molecule's low forms with the learned potential OrbMol-v2, 4 runs (2 to 8 atoms): 11 to 18 s each on 8 vCPUs (AMD EPYC, Intel Xeon).", "r²SCAN+rVV10 relaxation of a molecule in our DFT code, with the learned potential OrbMol-v2 choosing the steps, 4 runs (2 to 8 atoms): 12 to 39 s each on 16 vCPUs (AMD EPYC).", "r²SCAN+rVV10 single point of a molecule in our DFT code, with a search for lower electronic states, 4 runs (2 to 8 atoms): 32 to 99 s each on 8 vCPUs (AMD EPYC).", "rev-vdW-DF2 single point of a molecule in our DFT code, with a search for lower electronic states, 4 runs (2 to 8 atoms): 18 to 60 s each on 8 vCPUs (AMD EPYC).", "RPBE single point of a molecule in our DFT code, with a search for lower electronic states, 4 runs (2 to 8 atoms): 9 to 43 s each on 8 vCPUs (AMD EPYC).", "HSE06-D3(BJ) single point of a molecule in our DFT code, with a search for lower electronic states, 2 runs (2 to 5 atoms): 19 to 28 s each on 8 vCPUs (AMD EPYC).", "ωB97M-V single point of a molecule in our DFT code, with a search for lower electronic states, 2 runs (2 to 5 atoms): 66 to 72 s each on 8 vCPUs (AMD EPYC).", "HSE06-D3(BJ) single point of a molecule in our DFT code, with a search for lower electronic states, 2 runs (5 to 8 atoms): 11 to 17 s each on one H200.", "ωB97M-V single point of a molecule in our DFT code, with a search for lower electronic states (8 atoms): 22 s on one H200.", "ωB97M-V single point of a molecule in our DFT code, with a search for lower electronic states (5 atoms): 17 s on one H100.", "r²SCAN+rVV10 single point of the bulk crystal in our DFT code, with a search for lower electronic states (30 atoms): 32 s on 16 vCPUs (AMD EPYC).", "rev-vdW-DF2 single point of the bulk crystal in our DFT code, with a search for lower electronic states (30 atoms): 13 s on 16 vCPUs (AMD EPYC).", "RPBE single point of the bulk crystal in our DFT code, with a search for lower electronic states (30 atoms): 12 s on 16 vCPUs (AMD EPYC).", "HSE06-D3(BJ) single point of the bulk crystal in our DFT code, with a search for lower electronic states (30 atoms): 26 s on one H200.", "ωB97M-V single point of the bulk crystal in our DFT code, with a search for lower electronic states (30 atoms): 43 s on one H200."]}